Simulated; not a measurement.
{"formula": "Mg2InGa2", "space_group": "P4/mbm", "property": "surface energy and work function", "of": {"face": "(1 1 0)", "terminations": ["Mg, with 2 In at 0.77 Å beneath it as cut", "Ga, with Mg2Ga2 at 1.31 Å beneath it as cut"]}, "method": {"name": "r²SCAN on a slab", "program": "dft", "known_error": "In our r²SCAN tests, work functions were 0.2 eV too low on average and up to 0.7 (37 faces of 16 crystals), and five elements' mean surface energies within 21% of measurement; compounds' are untested."}, "notes": ["The surface stress is rough: in our test on one face of a metal, it went from 0.8 to 1.9 N/m with the mesh and the thickness.", "The cut breaks 16.8 Mg–Ga (2.78 to 2.90 Å), 11.2 In–Ga (3.19 Å) and 11.2 Mg–In (3.32 Å) bonds per nm², for the two new faces together.", "The slab's two sides differ, so its energy and stress are their means, and any pair of numbers is in the order of the terminations.", "The slab is bare and stoichiometric. A learned potential (PET-OMat) chose its cut and starting positions, from which r²SCAN relaxed it, with its middle held. A reconstruction may have been missed, and no other thickness was tried."], "caution": "Some of these results are doubtful; see the notes after them.", "values": {"mean_surface_energy_J_per_m2": 0.62, "work_function_eV": [3.84, 4.28], "mean_tensile_surface_stress_averaged_over_directions_N_per_m": 1.2, "outer_atoms_move_out_from_slab_middle_A": [{"Mg": -0.09}, {"Ga": 0.08}]}, "structure": {"cell": {"a": 7.964, "c": 3.18}, "sites": [["Mg", "4g", 0.1817, 0.6817, 0], ["In", "2b", 0, 0, 0.5], ["Ga", "4h", 0.3838, 0.8838, 0.5]], "relaxed_in": "r²SCAN", "starting_structure": "a calculated one from the Alexandria database", "slab": {"atoms": 30, "thickness_A": 16.9, "surface_cell": {"a": 3.18, "b": 11.26, "gamma": 90.0}}}, "ground_state": {"method": "r²SCAN", "program": "dft", "energy_above_hull_meV_per_atom": 66, "magnetic_order": "none"}, "notes_on_the_results": {"notes": ["The final run, on a finer mesh than the relaxation's, leaves forces of up to 0.10 eV/Å, so the moves are rough.", "Another cut of this face, which the learned potential puts about as low or lower, wasn't calculated to the end or failed a check."]}, "run_times": {"this_property": ["The learned potential PET-OMat, first guess at the structure, which DFT may not use (10 atoms): 8 s on 4 vCPUs (AMD EPYC).", "The learned potential PET-OMat, screening and relaxations of candidate slabs, 3 runs (at most 112 atoms): from 46 s (1 face) to 4.9 min (9 faces) on 16 vCPUs, summing to 7.4 min.", "r²SCAN relaxation in a fixed cell, 6 runs (cell with vacuum): from 22 s (20 atoms, 60 k-points, 4 steps) to 2.4 min (60 atoms, 24 k-points, 7 steps) on 16 vCPUs, summing to 7.7 min.", "r²SCAN single point, 11 runs: from 19 s (10 atoms, 1,020 k-points) to 2.3 min (40 atoms, 68 k-points, cell with vacuum) on 16 vCPUs, summing to 13 min.", "Together these used 7.6 vCPU-hours.", "These runs were for 6 cuts of its faces together."]}}